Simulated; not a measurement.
{"formula": "MgTi2O5", "space_group": "C2/c", "property": "infrared spectrum", "method": {"name": "r²SCAN, from the harmonic vibrations at Γ and the Born charges", "program": "dft", "known_error": "In our tests of r²SCAN on 200 measured infrared and Raman lines of 41 crystals, half of the frequencies were within 1.6% and nine in ten within 7%, soft ones worst, but no intensity was compared with a measurement."}, "notes": ["By symmetry, the optical modes are 10Ag + 11Bg, seen in Raman spectra alone; and 12Au + 12Bu, seen in infrared spectra alone.", "Only a few kinds of bond are examined in naming a mode's motion, so it may also stretch others.", "The lines are at their harmonic, transverse frequencies. Stability away from Γ wasn't calculated. Intensities are areas, averaged over directions and for a mole of the formula as it's written. A relative one has the largest as 100, and is null where symmetry forbids the line. Brackets give the direction of the field that is absorbed. Only the main shares of the kinetic energy are given.", "The remaining notes are on the crystal's structure and ground state.", "In a wide-gap oxide of Ti, V, Nb, Ta, Mo or W, the gap in r²SCAN is typically 0 to 15% below the measured edge of absorption, by our tests."], "values": {"infrared_active_lines": 24, "strongest_line_cm-1": 383, "its_intensity_km_per_mol": 1789, "total_intensity_km_per_mol": 12280, "highest_polar_longitudinal_frequency_cm-1": 891, "lines": [{"frequency_cm-1": 143, "symmetry": "Ag", "relative_intensity": null, "raman_active": true, "kinetic_energy": "Ti 98%"}, {"frequency_cm-1": 145, "symmetry": "Bg", "relative_intensity": null, "raman_active": true, "kinetic_energy": "Ti 90%"}, {"frequency_cm-1": 171, "symmetry": "Bu (⊥ b)", "relative_intensity": 60, "raman_active": false, "kinetic_energy": "Ti 56%, Mg 25%, O 19%"}, {"frequency_cm-1": 192, "symmetry": "Ag", "relative_intensity": null, "raman_active": true, "kinetic_energy": "Ti 73%, O 27%"}, {"frequency_cm-1": 195, "symmetry": "Bu (⊥ b)", "relative_intensity": 70, "raman_active": false, "kinetic_energy": "Ti 61%, Mg 23%, O 16%"}, {"frequency_cm-1": 209, "symmetry": "Bg", "relative_intensity": null, "raman_active": true, "kinetic_energy": "O 84%, Ti 16%"}, {"frequency_cm-1": 216, "symmetry": "Au (∥ b)", "relative_intensity": 0, "raman_active": false, "kinetic_energy": "O 50%, Mg 44%"}, {"frequency_cm-1": 219, "symmetry": "Au (∥ b)", "relative_intensity": 5, "raman_active": false, "kinetic_energy": "Ti 57%, O 35%"}, {"frequency_cm-1": 262, "symmetry": "Bu (⊥ b)", "relative_intensity": 62, "raman_active": false, "kinetic_energy": "O 64%, Mg 27%"}, {"frequency_cm-1": 271, "symmetry": "Au (∥ b)", "relative_intensity": 9, "raman_active": false, "kinetic_energy": "O 49%, Mg 35%, Ti 16%"}, {"frequency_cm-1": 274, "symmetry": "Ag", "relative_intensity": null, "raman_active": true, "kinetic_energy": "O 74%, Ti 26%"}, {"frequency_cm-1": 280, "symmetry": "Bg", "relative_intensity": null, "raman_active": true, "kinetic_energy": "Ti 55%, O 45%"}, {"frequency_cm-1": 286, "symmetry": "Bu (⊥ b)", "relative_intensity": 53, "raman_active": false, "kinetic_energy": "O 65%, Mg 22%"}, {"frequency_cm-1": 293, "symmetry": "Ag", "relative_intensity": null, "raman_active": true, "kinetic_energy": "O 89%"}, {"frequency_cm-1": 317, "symmetry": "Bg", "relative_intensity": null, "raman_active": true, "kinetic_energy": "O 71%, Ti 29%"}, {"frequency_cm-1": 323, "symmetry": "Au (∥ b)", "relative_intensity": 15, "raman_active": false, "kinetic_energy": "O 73%, Ti 18%"}, {"frequency_cm-1": 335, "symmetry": "Au (∥ b)", "relative_intensity": 0, "raman_active": false, "kinetic_energy": "Mg 80%"}, {"frequency_cm-1": 339, "symmetry": "Bu (⊥ b)", "relative_intensity": 5, "raman_active": false, "kinetic_energy": "Mg 70%, O 20%"}, {"frequency_cm-1": 368, "symmetry": "Bu (⊥ b)", "relative_intensity": 32, "raman_active": false, "kinetic_energy": "O 49%, Mg 45%"}, {"frequency_cm-1": 377, "symmetry": "Bg", "relative_intensity": null, "raman_active": true, "kinetic_energy": "O 85%, Ti 15%"}, {"frequency_cm-1": 383, "symmetry": "Bu (⊥ b)", "relative_intensity": 100, "raman_active": false, "kinetic_energy": "O 77%, Mg 22%", "motion": "stretches Ti–O"}, {"frequency_cm-1": 397, "symmetry": "Au (∥ b)", "relative_intensity": 62, "raman_active": false, "kinetic_energy": "Mg 60%, O 39%"}, {"frequency_cm-1": 398, "symmetry": "Bu (⊥ b)", "relative_intensity": 9, "raman_active": false, "kinetic_energy": "O 80%"}, {"frequency_cm-1": 413, "symmetry": "Bg", "relative_intensity": null, "raman_active": true, "kinetic_energy": "O 78%, Ti 22%"}, {"frequency_cm-1": 416, "symmetry": "Ag", "relative_intensity": null, "raman_active": true, "kinetic_energy": "O 99%"}, {"frequency_cm-1": 426, "symmetry": "Au (∥ b)", "relative_intensity": 1, "raman_active": false, "kinetic_energy": "O 56%, Mg 23%, Ti 21%"}, {"frequency_cm-1": 438, "symmetry": "Ag", "relative_intensity": null, "raman_active": true, "kinetic_energy": "O 71%, Ti 29%", "motion": "stretches Ti–O"}, {"frequency_cm-1": 438, "symmetry": "Bu (⊥ b)", "relative_intensity": 32, "raman_active": false, "kinetic_energy": "O 63%, Mg 26%"}, {"frequency_cm-1": 448, "symmetry": "Au (∥ b)", "relative_intensity": 12, "raman_active": false, "kinetic_energy": "O 57%, Ti 28%", "motion": "stretches Ti–O"}, {"frequency_cm-1": 463, "symmetry": "Bg", "relative_intensity": null, "raman_active": true, "kinetic_energy": "O 84%, Ti 16%", "motion": "stretches Ti–O"}, {"frequency_cm-1": 477, "symmetry": "Bg", "relative_intensity": null, "raman_active": true, "kinetic_energy": "O 99%"}, {"frequency_cm-1": 480, "symmetry": "Ag", "relative_intensity": null, "raman_active": true, "kinetic_energy": "O 77%, Ti 23%"}, {"frequency_cm-1": 500, "symmetry": "Au (∥ b)", "relative_intensity": 50, "raman_active": false, "kinetic_energy": "Ti 48%, O 43%", "motion": "stretches Ti–O"}, {"frequency_cm-1": 529, "symmetry": "Bu (⊥ b)", "relative_intensity": 13, "raman_active": false, "kinetic_energy": "O 76%, Ti 23%", "motion": "stretches Ti–O"}, {"frequency_cm-1": 539, "symmetry": "Ag", "relative_intensity": null, "raman_active": true, "kinetic_energy": "O 96%", "motion": "stretches Ti–O"}, {"frequency_cm-1": 545, "symmetry": "Bg", "relative_intensity": null, "raman_active": true, "kinetic_energy": "O 84%, Ti 16%", "motion": "stretches Ti–O"}, {"frequency_cm-1": 568, "symmetry": "Au (∥ b)", "relative_intensity": 10, "raman_active": false, "kinetic_energy": "O 81%, Ti 17%", "motion": "stretches Ti–O"}, {"frequency_cm-1": 583, "symmetry": "Bu (⊥ b)", "relative_intensity": 6, "raman_active": false, "kinetic_energy": "O 96%"}, {"frequency_cm-1": 591, "symmetry": "Ag", "relative_intensity": null, "raman_active": true, "kinetic_energy": "O 82%, Ti 18%", "motion": "stretches Ti–O"}, {"frequency_cm-1": 595, "symmetry": "Bg", "relative_intensity": null, "raman_active": true, "kinetic_energy": "O 68%, Ti 32%", "motion": "stretches Ti–O"}, {"frequency_cm-1": 633, "symmetry": "Au (∥ b)", "relative_intensity": 28, "raman_active": false, "kinetic_energy": "O 71%, Ti 29%", "motion": "stretches Ti–O"}, {"frequency_cm-1": 637, "symmetry": "Ag", "relative_intensity": null, "raman_active": true, "kinetic_energy": "O 83%, Ti 17%", "motion": "stretches Ti–O"}, {"frequency_cm-1": 728, "symmetry": "Au (∥ b)", "relative_intensity": 0, "raman_active": false, "kinetic_energy": "O 95%", "motion": "stretches Ti–O"}, {"frequency_cm-1": 747, "symmetry": "Bu (⊥ b)", "relative_intensity": 50, "raman_active": false, "kinetic_energy": "O 94%", "motion": "stretches Ti–O"}, {"frequency_cm-1": 785, "symmetry": "Bg", "relative_intensity": null, "raman_active": true, "kinetic_energy": "O 92%", "motion": "stretches Ti–O"}]}, "structure": {"cell": {"a": 10.004, "b": 5.124, "c": 7, "beta": 110.33}, "sites": [["Mg", "4a", 0, 0, 0], ["Ti", "8f", 0.1343, 0.4843, 0.2216], ["O", "4e", 0, 0.2171, 0.25], ["O", "8f", 0.0864, 0.3518, 0.9458], ["O", "8f", 0.1942, 0.173, 0.6638]], "relaxed_in": "r²SCAN", "starting_structure": "a calculated one from the Open Quantum Materials Database"}, "ground_state": {"method": "r²SCAN", "program": "dft", "energy_above_hull_meV_per_atom": 23, "magnetic_order": "none"}, "notes_on_the_results": {"notes": ["The Born charges, as means over directions and each element's atoms, are 2.31 for Mg, 5.38 for Ti and −2.61 for O. A line's dipole needn't follow from the mean Born charges, since their principal values run from 1.85 to 2.77 for Mg and from −5.01 to −1.16 for O.", "The remaining notes are on the crystal's structure and ground state.", "The crystal lies 23 meV per atom above another structure of this formula, one from the Materials Project in space group Cmcm."]}, "run_times": {"this_property": ["r²SCAN DFPT Γ-point phonons, permittivity and Born charges with their ground state (16 atoms, 72 k-points, further k-points of its own for the field's response): 29 s on 16 vCPUs (AMD EPYC)."]}}